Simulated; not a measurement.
{"formula": "Rb2AgBrF8", "space_group": "Immm", "property": "band gap", "method": {"name": "HSE06, without phonons or spin–orbit coupling, but for the values that name the coupling", "program": "dft", "known_error": "In our tests on 80 compounds of Cu or Ag, HSE06 missed the measured gap by 0.35 eV on average, and was usually too narrow."}, "notes": ["Coordinates of k are in the reciprocal axes of the conventional cell."], "structure": {"cell": {"a": 5.088, "b": 6.447, "c": 12.172}, "sites": [["Rb", "4i", 0, 0, 0.2186], ["Ag", "2b", 0, 0.5, 0.5], ["Br", "2d", 0.5, 0, 0.5], ["F", "4g", 0, 0.2024, 0], ["F", "4j", 0.5, 0, 0.3423], ["F", "8l", 0, 0.2961, 0.3846]], "relaxed_in": "r²SCAN", "starting_structure": "a calculated one, made by putting other elements into a structure from the Materials Project or the Crystallography Open Database and relaxing it with the learned potential PET-OMat"}, "values": {"band_gap_eV": 2.86, "gap_type": "direct", "valence_top_at": "zone-boundary point k = (0, 0.5, 0.5)", "conduction_bottom_at": "zone-boundary point k = (0, 0.5, 0.5)", "least_direct_gap_eV": 2.86, "band_gap_with_spin_orbit_eV": 2.87}, "ground_state": {"method": "r²SCAN", "program": "dft", "energy_above_hull_meV_per_atom": 2, "band_gap_eV": 1.47, "magnetic_order": "none"}, "notes_on_the_results": {"notes": ["The gap with spin–orbit coupling is HSE06's, plus the 0.01 eV that the coupling adds to the gap in r²SCAN on this structure."]}, "run_times": {"this_property": ["HSE06 single point with band energies (12 atoms, 135 k-points, bands at 8 k-points): 49 s on 16 vCPUs (Intel Xeon).", "r²SCAN+SOC single point with band energies (12 atoms, 48 k-points, with a search for the band edges over many further k-points): 11 s on 16 vCPUs (Intel Xeon).", "Together these used 16 vCPU-minutes.", "Of these, the runs added for a study of the band edges with spin–orbit coupling (methods run: r²SCAN+SOC) used 2.9 vCPU-minutes.", "A calculation may also rest on runs that weren't added for it."]}}